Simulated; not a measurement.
{"fragment": "AlH2(Me-amd)", "formula": "AlC4H11N2", "abbreviations": {"Me-amd": "N,N'-dimethylacetamidinate, C4H9N2"}, "face": "Ni(111)", "about": "Part of a network of reactions for the thermal atomic layer deposition of Ni on itself. The slab was cut from the crystal at rev-vdW-DF2's lattice (a = 3.497 Å), and is 6.1 Å thick, with its lowest 50% of atoms held. It's a magnet in rev-vdW-DF2, with up to 0.7 μB on an atom, and the learned potentials that proposed its structures take no spin. In rev-vdW-DF2's tests of this slab with Cl, CO and an adatom, a finer k-mesh than the energies' moved an energy of adsorption by up to 0.01 eV (0.8%), a wider cell (where the site was the same) by 0.007 eV (0.4%), and more held layers by 0.01 eV (0.6%), where the percentages are of those energies' mean size. r²SCAN+rVV10 makes the clean slab a stronger magnet than rev-vdW-DF2 does (0.81 μB an atom against 0.65), and can stand apart on it: counted from CH₄ and H₂, it puts a C atom 0.48 eV higher, against at most 0.13 on the pure metals without spin.", "method": "Plane-wave PAW DFT. rev-vdW-DF2 made the structures and vibrations, from starts that learned potentials proposed, and r²SCAN+rVV10, optB88-vdW and RPBE are single points on those structures. optB88-vdW is close kin to rev-vdW-DF2, so their agreement shows little, and RPBE has no dispersion, so it binds large fragments too weakly. A star marks what is adsorbed. Each fragment is alone in its cell on a clean face, where a film that grows is crowded and rough. Energies are electronic, with no zero-point energy unless they say so. The slab is Ni64, with its lowest 32 atoms held, in a cell of 0.85 nm² by 25 Å, with a dipole correction. Its k-mesh is 2×2 shifted for structures and 3×3 shifted for energies, which are extrapolated from a Gaussian smearing of 0.2 eV. Each energy had a search for lower electronic states. rev-vdW-DF2's also tested for a magnet, and the other methods have spin only where it found one. Free molecules and solids were relaxed in rev-vdW-DF2 too, in cells and meshes of their own, and each method has one cutoff for them and the slab. Atoms count as bonded within 1.22 times the sum of their covalent radii plus 0.1 Å, and hollows of different stacking aren't told apart. Wavenumbers are with the slab held still, so by the reduced mass the stretch of a bond to one of its atoms is too low, by up to about half where that atom is much the lighter.", "search": "The learned potential PET-MAD relaxed 112 starts, which were made by docking it at random sites. It then tried 96 changes to the lowest. Another learned potential relaxed 144 more starts. DFT relaxed 5 of the proposed structures.", "known_errors": ["Against 9 binding energies of H, O and small molecules on Ru, Rh and Ir, derived from measurements, the mean absolute error was 0.33 eV (29% of the mean size) in rev-vdW-DF2, 0.49 (43%) in r²SCAN+rVV10, 0.33 (29%) in optB88-vdW and 0.29 (25%) in RPBE. In rev-vdW-DF2, all of them were too strong. RPBE's error is mostly that of NH₃ and two alkanes, which it binds too weakly or not at all. In rev-vdW-DF2, 7 differences between them of over 0.2 eV (0.61 on average) were 25% off, and 100% had the right sign. So rev-vdW-DF2 missed our pass mark (0.2 eV and 25%, with differences under 50% off and 85% right in sign). Trends between faces are barely tested. No measured case had a halogen, a precursor or a large ligand, or was on Mo or a compound.", "In all 26 whole reactions that were checked against tabulated enthalpies (of metal halides, carbonyls and RuO₄), all four methods put the way from the gaseous precursor to the film too far uphill, by a mean 1.6 to 1.9 eV a molecule (47% to 57% of the mean size). Their spread doesn't show this error, and how it's shared among the steps is unknown.", "A random 75 early fragments were searched again, about three times as hard and from another seed. In rev-vdW-DF2 that found a state over 0.1 eV lower (3% of a mean formation energy) in 6 of them, by at most 0.8 eV. The larger ones among them had had about 50 to 65 starts on PET-MAD, where later ones have 112."], "first_starts_that_became_something_else_on_PET-MAD": {"AlH(Me-amd)* + H*": 64, "Al(Me-amd)* + 2 H*": 40}, "adsorption_energy_eV": {"reaction": "AlH2(Me-amd)(g) → AlH2(Me-amd)*", "rev-vdW-DF2": -2.13, "r²SCAN+rVV10": -2.43, "optB88-vdW": -2.1, "RPBE": -0.7, "range": "1.73 eV, 94% of their mean size (0.33 eV without RPBE)", "signs": "agree"}, "formation_energy_eV": {"reaction": "Al(solid) + 4 CH4(g) + 2 NH3(g) → AlH2(Me-amd)* + 5.5 H2(g)", "rev-vdW-DF2": 1.98, "r²SCAN+rVV10": 2.32, "optB88-vdW": 1.73, "RPBE": 4.29, "range": "2.56 eV, 99% of their mean size (0.59 eV without RPBE)", "signs": "agree"}, "desorption": {"about": "Whole, by detailed balance with an ideal gas, assuming that every collision sticks with no barrier, on 15 sites a nm². It may react sooner. The adsorbate's atoms vibrate harmonically on a rigid slab, with imaginary modes and those under 50 cm⁻¹ raised to that, which understates the entropy of what is loosely bound.", "°C": [200, 300, 400], "rev-vdW-DF2_zero_point_change_on_adsorbing_eV": 0.04, "free_energy_of_adsorption_at_10_Pa_eV": {"rev-vdW-DF2": [-0.6, -0.28, 0.03], "r²SCAN+rVV10": [-0.9, -0.59, -0.28], "optB88-vdW": [-0.57, -0.26, 0.05]}, "log10_rate_constant_per_s": {"rev-vdW-DF2": [-2.5, 1.4, 4.0], "r²SCAN+rVV10": [-5.7, -1.3, 1.7], "optB88-vdW": [-2.2, 1.6, 4.2], "range": [3.5, 2.9, 2.5]}, "unbound_at_this_structure_or_too_weakly_bound_for_a_rate_in": ["RPBE"]}, "in_rev-vdW-DF2": {"bonded": "Al to 3 Ni; N to 1 Ni; H to 1 Ni (×2)", "bonds_to_the_slab_Å": {"Al1–Ni(s)": [2.22, 2.32, 2.41], "N6–Ni(s)": [2.0], "H17–Ni(s)": [1.56], "H18–Ni(s)": [1.58]}, "own_bonds_Å": {"C2–N6": 1.47, "N6–C7": 1.33, "C7–C8": 1.52, "Al1–N12": 1.85, "C7–N12": 1.36, "N12–C13": 1.47, "Al1–H17": 1.85, "Al1–H18": 1.84}, "bader_charge_e": 0.55, "bader_charges_e": {"Al1": 2.17, "C2": 0.3, "N6": -1.08, "C7": 1.01, "C8": 0.01, "N12": -1.38, "C13": 0.33}, "work_function_eV": {"clean": 5.33, "with_it": 3.36}, "d_band_centre_of_the_bonded_atoms_when_clean_eV": -1.46, "moment_of_the_cell_μB": {"clean": 41.45, "with_it": 40.29}, "largest_move_of_a_slab_atom_Å": 0.42, "wavenumbers_cm-1": "48 59 85 108 139 152 168 201 218 235 255 272 305 319 360 422 460 475 515 562 664 806 834 891 969 1001 1019 1067 1085 1088 1112 1155 1329 1352 1364 1402 1415 1417 1433 1439 1456 1458 1477 1500 1541 2844 2907 2913 2952 2963 2964 2979 3034 3066", "structure_Å": "Al1 0.00 0.00 1.72; C2 4.56 -0.76 2.84; H3 4.91 -1.81 2.90; H4 4.75 -0.25 3.80; H5 5.19 -0.25 2.09; N6 3.16 -0.66 2.41; C7 2.26 -0.77 3.38; C8 2.70 -1.26 4.75; H9 1.90 -1.82 5.24; H10 2.97 -0.41 5.41; H11 3.57 -1.91 4.67; N12 0.93 -0.48 3.24; C13 0.05 -0.59 4.41; H14 0.41 -0.01 5.27; H15 -0.94 -0.18 4.14; H16 -0.12 -1.64 4.72; H17 -0.42 1.80 1.62; H18 -1.68 -0.74 1.73; Ni(s) -1.70 -0.67 0.15; Ni(s) 0.86 -0.72 -0.20; Ni(s) -0.46 1.57 0.08; Ni(s) 3.17 -0.64 0.42"}, "doubts": ["Some of these results are doubtful; see the notes after them."], "notes_on_the_results": {"doubts": ["In DFT 3 of its 5 starts didn't stay whole, and the lowest of those became AlH(Me-amd)* + H*, so this minimum may be a high and short-lived one, whose energy is no guide to how strongly the face binds it."]}, "run_times": ["a search for a fragment's poses with the learned potential PET-MAD (82 atoms): 1,815 s on 16 vCPUs (Intel Xeon).", "relaxations with a learned potential, and not DFT (82 atoms): 25 s on one shared H100.", "rev-vdW-DF2 relaxation of a slab, 6 runs (64 to 82 atoms): 78 to 622 s each on 16 vCPUs (AMD EPYC).", "rev-vdW-DF2 single point on a slab, with a search for lower electronic states, 3 runs (64 to 82 atoms): 123 to 237 s each on 16 vCPUs (AMD EPYC).", "r²SCAN+rVV10 single point on a slab, with a search for lower electronic states, 2 runs (64 to 82 atoms): 597 to 859 s each on 16 vCPUs (AMD EPYC).", "optB88-vdW single point on a slab, with a search for lower electronic states, 2 runs (64 to 82 atoms): 324 to 463 s each on 16 vCPUs (Intel Xeon).", "RPBE single point on a slab, with a search for lower electronic states, 2 runs (64 to 82 atoms): 187 to 272 s each on 16 vCPUs (Intel Xeon).", "rev-vdW-DF2 force constants of an adsorbate by finite differences in the DFT code, 3 runs (82 atoms): 889 to 2,156 s each on 16 vCPUs (AMD EPYC, Intel Xeon)."]}